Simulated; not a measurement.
{"formula": "Zr2WRu5B2", "space_group": "P4/mbm", "property": "electric field gradients and quadrupole couplings", "method": {"name": "r²SCAN", "program": "dft", "known_error": "In our tests on 74 crystals, 83 quadrupole couplings of various elements lay typically 10% from the measured ones, and within 25% four times in five, though small ones can be far off."}, "notes": ["The gradients are for atoms at rest. Vzz is the tensor's principal value of largest size. A coupling is the size of eQVzz/h, for the isotope's tabulated quadrupole moment Q (Stone, IAEA, INDC(NDS)-0833, 2021). A site's number counts its element's sites in the structure's order.", "Spin–orbit coupling is left out, which can move the gradients at and beside W. In our tests it moved some heavy elements' by next to nothing, and Bi's in Bi₂Se₃ by over half.", "We haven't compared a gradient at W with measurement, so the known error doesn't cover it."], "caution": "Some of these results are doubtful; see the notes after them.", "values": {"sites": {"Zr": {"Vzz_1e21_V_per_m2": -2.98, "asymmetry": 0.31, "isotope": "91Zr", "quadrupole_coupling_size_MHz": 12.7, "highest_NQR_line_MHz": 3.73}, "W": {"Vzz_1e21_V_per_m2": -1.62, "asymmetry": 0.0}, "Ru1": {"Vzz_1e21_V_per_m2": 7.86, "asymmetry": 0.78, "isotope": "101Ru", "quadrupole_coupling_size_MHz": 87.4, "highest_NQR_line_MHz": 24.0}, "Ru2": {"Vzz_1e21_V_per_m2": 4.45, "asymmetry": 0.85, "isotope": "101Ru", "quadrupole_coupling_size_MHz": 49.5, "highest_NQR_line_MHz": 13.4}, "B": {"Vzz_1e21_V_per_m2": 0.02}}}, "structure": {"cell": {"a": 9.433, "c": 3.062}, "sites": [["Zr", "4g", 0.1758, 0.6758, 0], ["W", "2a", 0, 0, 0], ["Ru", "2c", 0, 0.5, 0.5], ["Ru", "8j", 0.0705, 0.2162, 0.5], ["B", "4g", 0.3793, 0.8793, 0]], "relaxed_in": "r²SCAN", "starting_structure": "a calculated one from the Alexandria database"}, "ground_state": {"method": "r²SCAN", "program": "dft", "energy_above_hull_meV_per_atom": 0, "magnetic_order": "none"}, "notes_on_the_results": {"notes": ["By Löwdin's projections, B's p orbital along the axis of Vzz holds 0.90 electrons, and the two across it 0.87 each on average. These counts move charge from anions to cations, so they compare only between sites with like neighbours, and to about 0.03 electron. In our tests an imbalance of under 0.2 electron followed the gradient poorly.", "At Zr, W, Ru1 and Ru2, a coarser mesh of k-points may change the gradient by up to a quarter, or by 0.04 × 10²¹ V/m² where it is small.", "At B the asymmetry comes out as 0.82, with Vzz at right angles to c, and 11B's coupling and highest NQR line as 0.016 and 0.009 MHz. Only Vzz is given as a value, and it shows only that the gradient is near zero, since in a metal so small a one may be mostly the k-mesh's noise.", "Where the asymmetry is near 1, Vzz's sign and axis say little."]}, "run_times": {"this_property": ["r²SCAN single point with electric field gradients, 2 runs (20 atoms): 13 s (700 k-points) and 15 s (324 k-points) on 16 vCPUs.", "r²SCAN single point (20 atoms, 324 k-points): 24 s on 16 vCPUs (Intel Xeon).", "Together these used 14 vCPU-minutes."]}}